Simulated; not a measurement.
{"material": "amorphous SiO₂/largely crystalline HfO₂ with an oxide layer of 50% Ge and 50% Pm", "family": "dipole layers between amorphous silica and largely crystalline hafnia", "design": {"dopant": "Pm", "codopant": "Ge", "share": 50}, "added_cations_1e14_per_cm2": {"Ge": 3.63, "Pm": 3.63}, "method": "Learned potentials made this structure. NEP89 quenched the two films, and PET-MAD relaxed them, and then, with every mass set to 25 u, melted the middle of the stack at 5000 K, held it at 3200 K for 4.5 ps, cooled it to 1400 K in 9 ps and then to 100 K, and relaxed it. r²SCAN in our DFT code at 500 eV (PAW, Γ point, dipole correction) then relaxed it for up to 12 steps, towards 0.12 eV/Å. Atoms tagged 0 stayed where the potentials put them, and those tagged 2 moved as one body. The undoped stacks' and crystalline oxides' values were calculated beforehand in our DFT code, with the same PAW files. A threshold shift is the vacuum step of a blank, which is the same stack with a layer of HfO₂, less this stack's. The learned potential is poor for open 4f shells, so it melted La in place of Pm, and only the DFT relaxation tells the two apart. There Pm is trivalent, with its 4f electrons held in the core, so their levels are left out of the gap.", "check_against_measurements": "This method missed its check: for six elements, differences between mean shifts were 0.32 V off, where 0.25 was allowed and predicting no change gives 0.44. That supports a large change's direction, and not its size. The other quantities are unchecked. No measured shift was compared for Ge. No measured shift was compared for Pm.", "limits": "There is no silicon channel, gate metal or fixed charge, and the layer was put at the interface by hand. The potentials have no explicit long-range electrostatics. PET-MAD's energies favour large dipoles more than r²SCAN's do, so it probably exaggerates differences between layers. The slab's free faces can set its gap. The melt's height is fixed by an assumed volume for each oxide, which the added thickness mostly repeats.", "note": "This is one small glass. Its step scatters from glass to glass by 0.6 to 1.2 V, depending on the layer, so only the mean of many is a prediction. A state's shares are as our DFT code divides it among the atoms, and another division would give other shares.", "caution": "Some of these results are doubtful; see the notes after them.", "zero_of_the_shifts": "The blank only adds HfO₂ to HfO₂, which should shift nothing, yet its vacuum step lies 0.26 ± 0.05 V from that of the stack with no layer, for an unknown cause. So the zero of these shifts is unsure by about that much, and those from the blank were mostly more negative than the measured ones. This layer's mean shift is negative from the blank and positive from the stack with no layer, so the calculation doesn't show which way it moves a threshold.", "threshold_shift_of_all_cells_V": {"mean": -0.233, "standard_error": 0.072, "cells": 126, "mean_from_the_stack_with_no_layer": 0.036}, "r2SCAN": {"vacuum_step_hafnia_less_silica_eV": -0.562, "slab_gap_eV": 3.635, "highest_filled_state_shares": {"O": 0.95, "Si": 0.0, "Hf": 0.05, "Ge": 0.0, "Pm": 0.0}, "lowest_empty_state_shares": {"O": 0.55, "Si": 0.03, "Hf": 0.17, "Ge": 0.2, "Pm": 0.05}, "threshold_shift_V": -0.79, "largest_force_left_eV_per_angstrom": 0.048, "dopants": {"Ge": {"effective_coordination_number": 3.97, "oxygen_bond_angstrom": 1.749, "share_of_its_oxygens_on_Si": 0.29, "share_of_its_oxygens_on_Hf": 0.5}, "Pm": {"effective_coordination_number": 5.4, "oxygen_bond_angstrom": 2.373, "share_of_its_oxygens_on_Si": 0.04, "share_of_its_oxygens_on_Hf": 0.87}}, "Si_O_Si_bridges": 45, "oxygens_on_one_Si": 6, "O_O_bonds": 0}, "structure_from_the_learned_potentials": {"cell_angstrom": [10.5, 10.5, 29.0], "elements": "O O O O Si O O Si O Si O Si O O O O O Si Si O O Si Si Si O Si O O O Si O O O Si Si O O O Si O Si O O Si O Si O O Si O O O O O Si O O O O O O Si O Si Si O O O Si O O Si O O Hf O O O O O Hf O Hf Hf O O O Hf Hf O Hf Hf O O Hf Hf O O O O O O O O O Hf O O Hf Hf O O O O O O O Hf O O O Hf Hf Hf O Hf Hf O O O Hf O O O Hf O O O Hf O Hf O Hf O O O Ge O O Ge Pm O O Pm O Ge O O O Pm O O O O Ge Pm", "tags": "1110101011001110101010100111111101010000011100000000000110011100111100011122121222121121222221111111221212212122121121211121112222122112211121221111111111111111111111", "positions_angstrom": [[2.668, 5.708, 11.466], [7.745, 8.255, 9.647], [9.621, 2.136, 12.065], [5.884, 2.443, 5.453], [0.624, 1.661, 11.638], [0.564, 1.267, 5.368], [5.337, 9.905, 13.966], [8.22, 1.629, 8.253], [8.905, 6.024, 9.253], [3.971, 5.424, 10.478], [4.979, 0.571, 7.218], [3.121, 4.092, 7.635], [4.162, 10.035, 11.508], [0.401, 9.195, 9.692], [0.398, 6.518, 15.263], [8.508, 2.124, 5.213], [0.787, 0.061, 11.884], [9.2, 8.319, 5.83], [1.506, 8.284, 8.925], [8.0, 7.351, 5.224], [5.614, 0.891, 9.816], [5.835, 0.018, 8.471], [7.806, 8.24, 11.272], [1.862, 1.843, 8.73], [3.276, 1.653, 5.584], [4.34, 7.924, 8.953], [8.49, 1.919, 9.776], [3.382, 4.763, 9.111], [0.014, 5.449, 11.327], [1.269, 6.427, 11.057], [6.995, 2.234, 11.936], [1.308, 6.766, 9.478], [7.012, 6.582, 7.501], [8.975, 5.618, 10.818], [3.934, 6.487, 6.122], [2.998, 8.735, 9.354], [9.583, 1.3, 7.45], [5.411, 6.386, 5.428], [4.66, 1.943, 6.402], [0.157, 7.94, 5.181], [6.974, 6.236, 5.9], [0.822, 2.02, 10.033], [3.153, 1.41, 9.628], [8.358, 2.624, 11.191], [1.915, 0.639, 7.638], [9.534, 1.0, 5.846], [1.792, 3.168, 7.767], [2.84, 7.321, 5.263], [8.152, 7.243, 8.461], [7.395, 0.229, 8.065], [2.162, 9.77, 5.377], [4.149, 7.168, 7.564], [7.429, 4.682, 5.581], [3.195, 5.057, 6.348], [1.643, 8.293, 5.76], [4.234, 2.066, 11.853], [4.696, 6.821, 10.079], [9.048, 9.944, 5.579], [7.467, 2.858, 7.495], [5.117, 4.582, 11.267], [5.742, 3.304, 13.884], [4.982, 9.098, 12.602], [4.41, 3.12, 7.492], [1.981, 0.748, 5.993], [4.25, 0.925, 10.706], [8.273, 4.211, 11.042], [5.501, 8.988, 8.732], [1.564, 2.358, 12.776], [7.337, 3.072, 5.887], [9.196, 7.953, 7.433], [1.437, 8.235, 7.357], [0.19, 9.182, 11.309], [9.117, 9.129, 11.736], [0.502, 8.761, 20.146], [2.21, 0.602, 23.391], [0.457, 7.0, 23.816], [7.23, 8.161, 15.68], [2.213, 9.848, 21.807], [6.548, 0.931, 18.851], [5.71, 9.856, 21.804], [9.209, 0.603, 23.389], [5.71, 7.328, 22.004], [9.212, 8.162, 19.355], [5.71, 0.605, 23.388], [0.638, 5.841, 19.318], [9.894, 4.233, 17.587], [5.71, 2.078, 21.998], [5.658, 9.593, 15.888], [7.461, 8.442, 22.287], [7.46, 4.56, 23.761], [5.709, 5.855, 23.392], [0.461, 3.188, 22.289], [3.961, 4.559, 23.764], [0.452, 3.387, 20.197], [6.292, 6.485, 16.162], [0.481, 2.263, 17.284], [7.394, 8.711, 20.205], [3.756, 5.953, 19.666], [2.555, 6.254, 17.149], [1.627, 8.965, 15.027], [0.46, 4.558, 23.761], [9.21, 7.324, 21.995], [1.685, 0.892, 18.363], [7.463, 7.002, 23.814], [8.728, 9.61, 17.995], [7.461, 3.192, 22.287], [2.21, 7.321, 22.001], [7.155, 0.592, 16.164], [3.959, 8.44, 22.291], [9.281, 4.556, 19.576], [7.46, 9.81, 23.762], [0.458, 9.807, 23.758], [7.354, 3.814, 19.957], [2.21, 2.071, 22.0], [3.978, 0.531, 19.73], [3.908, 8.545, 20.103], [3.958, 7.001, 23.819], [5.58, 4.878, 19.753], [9.211, 2.074, 22.0], [2.888, 4.067, 14.502], [4.173, 3.468, 19.988], [2.129, 4.631, 19.668], [3.959, 3.191, 22.289], [3.923, 7.427, 18.168], [8.465, 6.312, 19.395], [2.261, 9.9, 19.685], [2.209, 5.851, 23.393], [5.709, 4.606, 21.806], [3.959, 1.751, 23.815], [3.961, 9.809, 23.764], [2.088, 10.234, 16.392], [7.459, 1.752, 23.813], [9.207, 9.851, 21.804], [0.102, 3.101, 15.28], [5.677, 9.82, 19.713], [9.211, 4.601, 21.803], [0.46, 1.749, 23.819], [5.555, 8.827, 18.02], [0.58, 5.902, 17.117], [2.448, 8.887, 17.942], [9.21, 5.854, 23.387], [2.256, 1.803, 15.8], [0.461, 8.437, 22.286], [2.212, 4.6, 21.808], [4.097, 0.186, 16.518], [5.687, 6.007, 18.028], [7.894, 0.602, 17.778], [4.506, 7.827, 16.079], [0.986, 7.842, 11.867], [5.524, 3.143, 12.168], [2.772, 6.973, 14.553], [6.458, 8.773, 11.907], [7.694, 5.184, 15.756], [4.018, 2.032, 17.982], [4.106, 7.822, 12.921], [4.597, 3.992, 15.049], [8.184, 6.714, 11.712], [5.305, 3.34, 16.482], [8.938, 2.01, 17.717], [8.046, 3.129, 15.633], [10.075, 7.563, 17.55], [4.939, 5.675, 14.896], [2.019, 3.567, 17.946], [0.147, 0.369, 16.331], [1.639, 2.786, 14.478], [9.678, 8.652, 15.624]]}, "structure_after_r2SCAN": {"cell_angstrom": [10.5, 10.5, 29.0], "elements": "O O O O Si O O Si O Si O Si O O O O O Si Si O O Si Si Si O Si O O O Si O O O Si Si O O O Si O Si O O Si O Si O O Si O O O O O Si O O O O O O Si O Si Si O O O Si O O Si O O Hf O O O O O Hf O Hf Hf O O O Hf Hf O Hf Hf O O Hf Hf O O O O O O O O O Hf O O Hf Hf O O O O O O O Hf O O O Hf Hf Hf O Hf Hf O O O Hf O O O Hf O O O Hf O Hf O Hf O O O Ge O O Ge Pm O O Pm O Ge O O O Pm O O O O Ge Pm", "tags": "1110101011001110101010100111111101010000011100000000000110011100111100011122121222121121222221111111221212212122121121211121112222122112211121221111111111111111111111", "positions_angstrom": [[2.636, 5.747, 11.429], [7.764, 8.294, 9.613], [9.583, 2.132, 12.031], [5.884, 2.443, 5.453], [0.59, 1.714, 11.578], [0.564, 1.267, 5.368], [5.236, 10.194, 13.69], [8.22, 1.629, 8.253], [8.876, 6.024, 9.272], [3.95, 5.446, 10.469], [4.979, 0.571, 7.218], [3.121, 4.092, 7.635], [4.111, 10.062, 11.299], [0.411, 9.259, 9.68], [0.286, 6.917, 14.915], [8.508, 2.124, 5.213], [0.798, 0.13, 11.888], [9.2, 8.319, 5.83], [1.481, 8.301, 8.924], [8.0, 7.351, 5.224], [5.631, 0.966, 9.77], [5.835, 0.018, 8.471], [7.808, 8.312, 11.239], [1.862, 1.843, 8.73], [3.276, 1.653, 5.584], [4.329, 7.928, 8.953], [8.42, 1.982, 9.775], [3.367, 4.786, 9.097], [-0.022, 5.513, 11.368], [1.237, 6.469, 11.05], [6.966, 2.301, 12.013], [1.226, 6.791, 9.467], [7.012, 6.582, 7.501], [8.94, 5.662, 10.851], [3.934, 6.487, 6.122], [2.978, 8.716, 9.341], [9.583, 1.3, 7.45], [5.411, 6.386, 5.428], [4.66, 1.943, 6.402], [0.157, 7.94, 5.181], [6.974, 6.236, 5.9], [0.768, 1.986, 9.964], [3.171, 1.536, 9.608], [8.305, 2.659, 11.209], [1.915, 0.639, 7.638], [9.534, 1.0, 5.846], [1.792, 3.168, 7.767], [2.84, 7.321, 5.263], [8.152, 7.243, 8.461], [7.395, 0.229, 8.065], [2.162, 9.77, 5.377], [4.149, 7.168, 7.564], [7.429, 4.682, 5.581], [3.195, 5.057, 6.348], [1.643, 8.293, 5.76], [4.244, 2.066, 11.869], [4.703, 6.823, 10.062], [9.048, 9.944, 5.579], [7.467, 2.858, 7.495], [5.074, 4.585, 11.255], [5.622, 3.475, 13.931], [4.949, 9.219, 12.438], [4.41, 3.12, 7.492], [1.981, 0.748, 5.993], [4.266, 1.008, 10.655], [8.246, 4.254, 11.113], [5.488, 8.998, 8.739], [1.548, 2.566, 12.579], [7.337, 3.072, 5.887], [9.196, 7.953, 7.433], [1.437, 8.235, 7.357], [0.213, 9.247, 11.302], [9.135, 9.179, 11.704], [0.385, 9.19, 19.762], [2.089, 1.08, 23.002], [0.336, 7.479, 23.426], [7.209, 8.614, 15.355], [2.092, 10.327, 21.418], [6.46, 1.354, 18.502], [5.59, 10.334, 21.414], [9.088, 1.081, 23.0], [5.589, 7.807, 21.615], [9.085, 8.572, 19.005], [5.589, 1.084, 22.999], [0.511, 6.24, 18.936], [9.707, 4.634, 17.191], [5.589, 2.557, 21.609], [5.596, 10.051, 15.61], [7.34, 8.921, 21.898], [7.34, 5.038, 23.371], [5.588, 6.333, 23.003], [0.34, 3.666, 21.9], [3.84, 5.038, 23.375], [0.336, 3.808, 19.801], [6.221, 6.94, 15.818], [0.385, 2.626, 16.994], [7.28, 9.163, 19.82], [3.652, 6.354, 19.268], [2.443, 6.68, 16.77], [1.574, 9.314, 14.681], [0.339, 5.036, 23.372], [9.09, 7.802, 21.606], [1.561, 1.303, 18.048], [7.342, 7.481, 23.425], [8.631, 10.005, 17.602], [7.34, 3.671, 21.898], [2.089, 7.799, 21.612], [7.087, 1.083, 15.811], [3.838, 8.919, 21.902], [9.153, 4.975, 19.213], [7.339, 10.288, 23.373], [0.338, 10.286, 23.369], [7.24, 4.225, 19.593], [2.089, 2.549, 21.611], [3.853, 0.942, 19.364], [3.801, 8.96, 19.723], [3.837, 7.479, 23.43], [5.453, 5.24, 19.317], [9.09, 2.552, 21.611], [2.79, 4.452, 14.27], [4.007, 3.869, 19.614], [2.017, 5.058, 19.297], [3.838, 3.67, 21.9], [3.844, 7.844, 17.807], [8.345, 6.728, 19.026], [2.145, 10.297, 19.316], [2.088, 6.33, 23.004], [5.588, 5.085, 21.416], [3.838, 2.229, 23.426], [3.84, 10.288, 23.375], [2.029, 10.597, 16.014], [7.338, 2.231, 23.424], [9.086, 10.33, 21.415], [-0.019, 3.468, 14.961], [5.559, 10.271, 19.343], [9.09, 5.079, 21.414], [0.339, 2.228, 23.43], [5.47, 9.272, 17.652], [0.457, 6.294, 16.746], [2.354, 9.297, 17.57], [9.089, 6.332, 22.998], [2.149, 2.2, 15.556], [0.34, 8.916, 21.897], [2.091, 5.078, 21.419], [4.021, 0.642, 16.192], [5.628, 6.506, 17.696], [7.792, 1.003, 17.433], [4.421, 8.251, 15.741], [1.012, 7.904, 11.842], [5.478, 3.192, 12.228], [2.688, 7.316, 14.374], [6.462, 8.893, 11.822], [7.529, 5.572, 15.428], [3.74, 2.422, 17.684], [4.093, 7.944, 12.76], [4.475, 4.384, 14.955], [8.137, 6.782, 11.7], [5.04, 3.87, 16.503], [8.869, 2.384, 17.429], [8.098, 3.558, 15.462], [9.958, 7.945, 17.215], [4.819, 6.032, 14.644], [1.878, 3.991, 17.567], [0.071, 0.708, 15.984], [1.554, 3.168, 14.225], [9.606, 9.081, 15.378]]}, "notes_on_the_results": {"known_limit": "Where our DFT code holds a lanthanide's 4f shell in the core, it uses pslibrary's PAW files with an added f projector. That projector was set by agreement with VASP, so a repeat in VASP isn't wholly independent. "}, "run_times": ["melt and quench of 2 cells with the learned potential PET-MAD, 64 runs (166 atoms): 2,229 to 7,440 s each on 4 vCPUs (AMD EPYC, Intel Xeon).", "r²SCAN relaxation in our DFT code, 127 runs (166 atoms): 146 to 2,264 s each on 16 vCPUs (AMD EPYC, Intel Xeon).", "HSE06 single point in our DFT code, 4 runs (166 atoms): 524 to 1,050 s each on 16 vCPUs (AMD EPYC, Intel Xeon)."]}